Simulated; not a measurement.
{"formula": "Mg3IrO6", "space_group": "R-3", "property": "Bader charges", "method": {"name": "r²SCAN, with Bader's analysis of the density", "program": "our DFT code", "known_error": "In our tests on over 100 crystals, our DFT code's and VASP's mean charges of an element differed by 0.01 e in the median, and by about 0.3 e at most, in perchlorates, where our DFT code's match a calculation with all the electrons."}, "notes": ["A Bader charge is not an oxidation state: in a salt it's usually smaller, and in an alloy it also counts how the atoms share the space.", "Our own script averages the atoms' charges, and gives any maximum of the density on a bond between two like atoms of a non-metal or metalloid to those atoms.", "The values leave out spin–orbit coupling.", "The remaining notes are on the crystal's structure and ground state.", "With spin–orbit coupling a gap in r²SCAN is usually too narrow, so it needn't be nearer the real one than the gap without.", "The magnetic orders were compared without spin–orbit coupling, which is strong on Ir, and can change which is lowest.", "r²SCAN can choose the wrong magnetic order, or give one to a crystal that really has none."], "caution": "The crystal's structure or ground state is in some doubt; see the notes after the results.", "values": {"mean_charges_e": {"Mg": 1.77, "Ir": 2.32, "O": -1.27}, "mean_basin_volumes_Å3": {"Mg": 4.8, "Ir": 10.4, "O": 13.9}}, "structure": {"cell": {"a": 8.58, "c": 10.181}, "sites": [["Mg", "18f", 0.0423, 0.2677, 0.2072], ["Ir", "3a", 0, 0, 0], ["Ir", "3b", 0, 0, 0.5], ["O", "18f", 0.024, 0.1868, 0.8837], ["O", "18f", 0.0241, 0.2005, 0.3991]], "relaxed_in": "r²SCAN", "starting_structure": "a calculated one from the Alexandria database"}, "ground_state": {"method": "r²SCAN", "program": "our DFT code", "energy_above_hull_meV_per_atom": 27, "magnetic_order": "ferrimagnetic"}, "notes_on_the_results": {"notes": ["The remaining notes are on the crystal's structure and ground state.", "Its opposed Ir moments are equal, as in an antiferromagnet, and it counts as ferrimagnetic only because no symmetry relates their sites.", "Without a U, the gap in r²SCAN of a compound with moments on an open d shell can be several times too narrow."]}, "run_times": {"this_property": ["Our DFT code, r²SCAN single point with Bader charges (20 atoms, 196 k-points, spin-polarised): 14 s on 16 vCPUs (AMD EPYC)."]}}